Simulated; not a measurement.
{"formula": "CsRbGa2As2O7", "space_group": "Imm2", "property": "electric field gradients and quadrupole couplings", "method": {"name": "r²SCAN", "program": "dft", "known_error": "In our tests on 74 crystals, 83 quadrupole couplings of various elements lay typically 10% from the measured ones, and within 25% four times in five, though small ones can be far off."}, "notes": ["The gradients are for atoms at rest. Vzz is the tensor's principal value of largest size. A coupling is the size of eQVzz/h, for the isotope's tabulated quadrupole moment Q (Stone, IAEA, INDC(NDS)-0833, 2021). A site's number counts its element's sites in the structure's order.", "The remaining notes are on the crystal's structure and ground state.", "The gap in r²SCAN is typically 20 to 30% too narrow, by our tests."], "structure": {"cell": {"a": 5.493, "b": 10.025, "c": 9.123}, "sites": [["Cs", "2a", 0, 0, 0], ["Rb", "2b", 0, 0.5, 0.1634], ["Ga", "4d", 0, 0.1647, 0.3984], ["As", "4d", 0, 0.2893, 0.7224], ["O", "2a", 0, 0, 0.3193], ["O", "4d", 0, 0.1526, 0.6], ["O", "8e", 0.2412, 0.2316, 0.835]], "relaxed_in": "r²SCAN", "starting_structure": "a calculated one from the Open Quantum Materials Database"}, "values": {"sites": {"Cs": {"Vzz_1e21_V_per_m2": 10.5, "asymmetry": 0.16, "isotope": "133Cs", "quadrupole_coupling_size_MHz": 0.869, "highest_NQR_line_MHz": 0.186}, "Rb": {"Vzz_1e21_V_per_m2": 6.77, "asymmetry": 0.33, "isotope": "87Rb", "quadrupole_coupling_size_MHz": 21.8, "highest_NQR_line_MHz": 11.1}, "Ga": {"Vzz_1e21_V_per_m2": -2.79, "asymmetry": 0.73, "isotope": "69Ga", "quadrupole_coupling_size_MHz": 11.5, "highest_NQR_line_MHz": 6.27}, "As": {"Vzz_1e21_V_per_m2": -24.3, "asymmetry": 0.06, "Vzz_axis": "at 59° to its shortest bond (to O)", "isotope": "75As", "quadrupole_coupling_size_MHz": 183, "highest_NQR_line_MHz": 91.4}, "O1": {"Vzz_1e21_V_per_m2": 8.96, "asymmetry": 0.35, "isotope": "17O", "quadrupole_coupling_size_MHz": 5.55, "highest_NQR_line_MHz": 1.63}, "O2": {"Vzz_1e21_V_per_m2": 9.94, "asymmetry": 0.44, "isotope": "17O", "quadrupole_coupling_size_MHz": 6.15, "highest_NQR_line_MHz": 1.78}, "O3": {"Vzz_1e21_V_per_m2": 9.85, "asymmetry": 0.53, "isotope": "17O", "quadrupole_coupling_size_MHz": 6.1, "highest_NQR_line_MHz": 1.74}}}, "ground_state": {"method": "r²SCAN", "program": "dft", "energy_above_hull_meV_per_atom": 9, "magnetic_order": "none"}, "notes_on_the_results": {"notes": ["Among the atoms of As, Vzz lies along 2 different directions.", "By Löwdin's projections, As's p orbital along the axis of Vzz holds 1.00 electrons, and the two across it 0.60 each on average. These counts move charge from anions to cations, so they compare only between sites with like neighbours, and to about 0.03 electron. In our tests such counts followed large changes of a gradient, but not always those of about 10%."]}, "run_times": {"this_property": ["r²SCAN single point with electric field gradients (13 atoms, 160 k-points): 36 s on 4 vCPUs (Intel Xeon).", "r²SCAN single point (13 atoms, 160 k-points): 61 s on 4 vCPUs (Intel Xeon).", "Together these used 6.5 vCPU-minutes."]}}